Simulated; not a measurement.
{"step": "AlH(CH3)Cl* → Al(CH3)Cl* + H*", "face": "CoAl(110)", "about": "Part of a network of reactions for the thermal atomic layer deposition of CoAl on itself. The slab was cut from the crystal at rev-vdW-DF2's lattice (a = 2.839 Å), and is 6.2 Å thick, with its lowest 50% of atoms held and Al and Co outermost. It's the face that NiAl and RhAl have lowest in rev-vdW-DF2, and its surface energy is 5% above that of CoAl's own lowest, (210), at the middle of the film's range of chemical potentials. In rev-vdW-DF2's tests of this slab with Cl, CO and an adatom, a finer k-mesh than the energies' moved an energy of adsorption by up to 0.02 eV (0.8%), a wider cell (where the site was the same) by 0.006 eV (0.3%), and more held layers by 0.04 eV (1.9%), where the percentages are of those energies' mean size. The clean slab has no moment in rev-vdW-DF2, but r²SCAN+rVV10 has a magnetic state that is 41 meV an atom lower, which isn't used.", "method": "Plane-wave PAW DFT in our DFT code. rev-vdW-DF2 made the structures and vibrations, from starts that learned potentials proposed, and r²SCAN+rVV10, optB88-vdW and RPBE are single points on those structures. optB88-vdW is close kin to rev-vdW-DF2, so their agreement shows little, and RPBE has no dispersion, so it binds large fragments too weakly. A star marks what is adsorbed. Each fragment is alone in its cell on a clean face, where a film that grows is crowded and rough. Energies are electronic, with no zero-point energy unless they say so. The slab is Al32Co32, with its lowest 32 atoms held, in a cell of 0.91 nm² by 22.5 Å, with a dipole correction. Its k-mesh is 2×2 shifted for structures and 3×3 shifted for energies, which are extrapolated from a Gaussian smearing of 0.2 eV. Each energy had a search for lower electronic states. rev-vdW-DF2's also tested for a magnet, and the other methods have spin only where it found one. Wavenumbers are with the slab held still, so by the reduced mass the stretch of a bond to one of its atoms is too low, by up to about half where that atom is much the lighter. Reactants and products are each at their lowest found, and apart, from runs that aren't among those timed here. Free molecules and solids were relaxed in rev-vdW-DF2 too, in cells and meshes of their own, and each method has one cutoff for them and the slab. Atoms count as bonded within 1.22 times the sum of their covalent radii plus 0.1 Å, and hollows of different stacking aren't told apart.", "search": "The learned potential PET-MAD began 18 scans and 40 guesses with the bonds half made, and refined the lowest, which it also tried at 24 other places. Another learned potential climbed from 32 copies of the lowest tops. DFT tried 1 of the lowest paths, and a lower one may exist. Moves between sites and conformers are taken to be faster than the step. One calculator jumped between all these structures, which is the likely cause of any warning on its trajectory's energy.", "known_errors": ["Against 15 barriers of small molecules on Ru, Rh, Ir and NiAl, derived from measurements (three are those of functionals that match molecular beams, one of them RPBE), the mean absolute error was 0.41 eV (46% of the mean size) in rev-vdW-DF2, 0.50 (55%) in r²SCAN+rVV10, 0.35 (39%) in optB88-vdW and 0.16 (18%) in RPBE. On average rev-vdW-DF2 put the 7 from the gas 0.56 eV (77%) too low, the 5 splittings on the surface 0.29 eV (31%) too low and the 3 recombinations 0.28 eV (22%) too high. In rev-vdW-DF2, 29 differences between them of over 0.2 eV (0.87 on average) were 58% off, and 86% had the right sign. So rev-vdW-DF2 missed our pass mark (0.2 eV and 25%, with differences under 50% off and 85% right in sign). RPBE met it. Trends between faces are barely tested. No measured case had a halogen, a precursor or a large ligand, or was on Mo or a silicide.", "In all 26 whole reactions that were checked against tabulated enthalpies (of metal halides, carbonyls and RuO₄), all four methods put the way from the gaseous precursor to the film too far uphill, by a mean 1.6 to 1.9 eV a molecule (47% to 57% of the mean size). Their spread doesn't show this error, and how it's shared among the steps is unknown.", "A random 162 steps were searched again on PET-MAD alone, about three times as hard and from another seed. In rev-vdW-DF2 its top was over 0.1 eV lower (about 14% of a typical barrier) in 24, and that much higher in 11. Only 10 of the lower ones were converged saddles that lead to the products, and those were at most 0.5 eV lower.", "As a test of the program alone, VASP made r²SCAN+rVV10 single points on the same structures for 1099 steps of smaller fragments without spin. Its barriers differed from our DFT code's by a mean 0.004 eV (0.6% of their mean size), and by at most 0.03."], "outcome": "The top is a saddle that was converged on DFT's forces, with a negative curvature along its mode. DFT relaxations from its two sides gave the structures before and after it. Those could stop at 0.05 eV/Å, so either may be a shelf and no true minimum.", "top_above_the_reactants_eV": {"rev-vdW-DF2": 0.03, "r²SCAN+rVV10": 0.05, "optB88-vdW": 0.05, "RPBE": 0.03, "range": "0.02 eV, of values near zero (0.02 eV without RPBE)"}, "top_above_the_free_molecule_eV": {"rev-vdW-DF2": -2.7, "r²SCAN+rVV10": -3.0, "optB88-vdW": -2.6, "RPBE": -1.93, "range": "1.07 eV, 42% of their mean size (0.40 eV without RPBE)", "signs": "agree"}, "reaction_energy_eV": {"rev-vdW-DF2": -0.15, "r²SCAN+rVV10": -0.24, "optB88-vdW": -0.11, "RPBE": -0.11, "range": "0.13 eV, 85% of their mean size (0.13 eV without RPBE)", "signs": "agree"}, "rates": {"about": "By transition-state theory, at kT/h over the highest in free energy of the top and the two sides, with no tunnelling, diffusion or count of equivalent paths. Where two fragments meet, a constant is per site, and is to be multiplied by both coverages. The adsorbate's atoms vibrate harmonically on a rigid slab, with imaginary modes and those under 50 cm⁻¹ raised to that, which understates the entropy of what is loosely bound.", "°C": [200, 300, 400], "forward": "In every method its free energy only falls, so it's at the theory's ceiling of kT/h, about 1e13 per s.", "backward": {"rev-vdW-DF2_zero_point_change_to_the_top_eV": -0.03, "rev-vdW-DF2_prefactor_over_the_top_at_300_°C_per_s": "5.9e+12", "log10_rate_constant_per_s": {"rev-vdW-DF2": [10.8, 11.2, 11.5], "r²SCAN+rVV10": [9.9, 10.4, 10.8], "optB88-vdW": [11.3, 11.6, 11.8], "RPBE": [11.2, 11.5, 11.8], "range": [1.4, 1.2, 1.0], "range_without_RPBE": [1.4, 1.2, 1.0]}}, "from_the_gas": {"about": "Of an ideal gas that is trapped at every collision, and then either leaves or takes this step, on 15 sites a nm².", "collisions_per_site_and_s_at_10_Pa": [9100.0, 8300.0, 7600.0], "log10_chance_per_collision": {"rev-vdW-DF2": [0.0, 0.0, 0.0], "r²SCAN+rVV10": [0.0, 0.0, 0.0], "optB88-vdW": [0.0, 0.0, 0.0], "RPBE": [0.0, 0.0, 0.0], "range": [0.0, 0.0, 0.0], "range_without_RPBE": [0.0, 0.0, 0.0]}}}, "in_rev-vdW-DF2": {"apart": {"AlH(CH3)Cl*": "Al to 2 Al and 2 Co; Cl to 1 Al; H to 1 Co", "Al(CH3)Cl*": "Al to 2 Al and 1 Co; Cl to 1 Co", "H*": "H to 2 Co"}, "along_the_path": {"before": {"eV_against_the_top_on_the_structures_mesh": -0.03, "parting_Al1–H7_Å": 1.97, "bonded": "Al to 2 Al and 2 Co; Cl to 1 Al; H to 1 Co"}, "top": {"eV_against_the_top_on_the_structures_mesh": 0.0, "parting_Al1–H7_Å": 2.37, "bonded": "Al to 2 Al and 2 Co; Cl to 1 Al; H to 1 Co"}, "after": {"eV_against_the_top_on_the_structures_mesh": -0.11, "parting_Al1–H7_Å": 3.08, "bonded": "Al to 2 Al and 2 Co; Cl to 1 Al; H to 2 Co"}}, "at_the_top": {"bonds_to_the_slab_Å": {"Al1–Co(s)": [2.46, 2.48], "Al1–Al(s)": [2.77, 2.85], "Cl6–Al(s)": [2.56], "H7–Co(s)": [1.54]}, "own_bonds_Å": {"Al1–C2": 1.96, "C2–H3": 1.1, "C2–H4": 1.1, "C2–H5": 1.1, "Al1–Cl6": 2.28}, "bader_charge_e": 0.06, "bader_charges_e": {"Al1": 1.91, "C2": -0.72, "H3": 0.01, "H4": 0.01, "H5": -0.0, "Cl6": -0.84, "H7": -0.31}, "work_function_eV": {"clean": 5.0, "with_it": 5.08}, "d_band_centre_of_the_bonded_atoms_when_clean_eV": -0.72, "largest_move_of_a_slab_atom_Å": 0.1, "wavenumbers_cm-1": "378i 55 65 74 92 134 140 145 234 283 346 621 632 662 1168 1390 1395 1716 2930 3006 3010", "structure_Å": "Al1 0.00 0.00 1.89; C2 -0.92 0.67 3.49; H3 -1.30 -0.18 4.09; H4 -0.23 1.24 4.12; H5 -1.78 1.32 3.24; Cl6 1.80 -1.22 2.60; H7 1.50 1.68 1.16; Al(s) -1.71 1.17 -0.07; Al(s) 1.67 -1.22 0.04; Co(s) 0.80 1.17 -0.11; Co(s) -0.82 -1.14 -0.15"}}, "notes": ["No barrier was sought between the gas and its adsorbed state."], "run_times": ["a search for a fragment's poses with the learned potential PET-MAD (71 atoms): 616 s on 16 vCPUs (AMD EPYC).", "a search for a step's saddles with the learned potential PET-MAD (71 atoms): 557 s on 16 vCPUs (AMD EPYC).", "rev-vdW-DF2 search for a saddle and its ends in our DFT code, with the learned potential PET-MAD choosing the steps (71 atoms): 129 s on 16 vCPUs (AMD EPYC).", "rev-vdW-DF2 relaxation of a slab in our DFT code (64 atoms): 17 s on 16 vCPUs (AMD EPYC).", "rev-vdW-DF2 single point on a slab in our DFT code, with a search for lower electronic states, 3 runs (64 to 71 atoms): 11 to 305 s each on 16 vCPUs (AMD EPYC).", "r²SCAN+rVV10 single point on a slab in our DFT code, with a search for lower electronic states, 2 runs (64 to 71 atoms): 62 to 98 s each on 16 vCPUs (AMD EPYC).", "optB88-vdW single point on a slab in our DFT code, with a search for lower electronic states, 2 runs (64 to 71 atoms): 23 to 37 s each on 16 vCPUs (AMD EPYC).", "RPBE single point on a slab in our DFT code, with a search for lower electronic states, 2 runs (64 to 71 atoms): 15 to 30 s each on 16 vCPUs (AMD EPYC).", "searches for saddles and their ends with a learned potential, and not DFT (71 atoms): 18 s on one shared H100.", "rev-vdW-DF2 force constants of an adsorbate by finite differences in our DFT code, 2 runs (71 atoms): 207 to 337 s each on 16 vCPUs (AMD EPYC)."]}